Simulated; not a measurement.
{"formula": "BaSr3F8", "space_group": "Pm-3m", "property": "lattice thermal conductivity", "of": {"temperature_K": 600}, "method": {"name": "the phonons' Boltzmann equation with three-phonon, four-phonon and isotope scattering, and wave-like tunnelling between branches, on forces from r²SCAN", "program": "The DFT code, phono3py 4.13 and FourPhonon 1.3, with our own scripts for the force constants", "known_error": "In our tests near 300 K, some in PBEsol, crystals that were too anharmonic for this method or had imaginary modes came out at 0.3 to 4 times the measured value."}, "notes": ["Ba and Sr are ordered here on sites with like surroundings, over which a real sample may mix them at random. The conductivity is the ordered model's. Scattering by disorder is left out, so the disordered alloy's may be several times lower, above all where it mixes unlike masses.", "Wavevectors q are in the reciprocal axes of the conventional cell.", "The remaining notes are on the crystal's structure and ground state.", "The gap of a halide in r²SCAN is typically 25 to 35% too narrow, by our tests."], "caution": "Some of these results are doubtful; see the notes after them.", "values": {"conductivity_W_per_m_K": null}, "structure": {"cell": {"a": 5.894}, "sites": [["Ba", "1a", 0, 0, 0], ["Sr", "3c", 0, 0.5, 0.5], ["F", "8g", 0.2574, 0.2574, 0.2574]], "relaxed_in": "r²SCAN", "starting_structure": "a calculated one from the Alexandria database"}, "ground_state": {"method": "r²SCAN", "program": "dft", "energy_above_hull_meV_per_atom": 14, "magnetic_order": "none"}, "notes_on_the_results": {"notes": ["The conductivity isn't settled, since in displacements as large as thermal motion's at 600 K the cubic forces are 30.2% of the harmonic ones, and we trust force constants of the lattice at rest only up to 30%. Its phonons' widths are on average 6.4% of their frequencies. The fitted force constants give no imaginary phonon.", "The solution itself came to 2.78 W/(m K), as a mean over directions. That and the figures below may be far off, and count as no values. In our tests, crystals that were too anharmonic mostly came out at 0.4 to 0.9 times their measured conductivities, but CuI at 4 times. The force constants were fitted to the forces in 48 randomly displaced supercells, with Born charges found by perturbation theory with r²SCAN.", "The heat capacity is 2.37 MJ/(m³ K). In displacements as large as classical thermal motion's, the cubic forces are 30% of the harmonic ones. The strongest bonds set that figure, which says little of a loosely held atom. Over all the modes, most of which carry little heat, the phonons' widths are on average 6.4% of their frequencies. Four-phonon collisions make 13% of the scattering of those that carry the heat.", "Half of the heat is carried by phonons below 54 cm⁻¹, and nine tenths below 179, in a spectrum that reaches 374. Half is carried by free paths of over 18 nm, in modes that hold 0.91% of the heat capacity. Half is carried by phonons that are faster than 2.6 km/s, and half by those that live longer than 5.1 ps. These medians follow whichever modes still carry the heat, so more scattering can raise them.", "By frequency, in steps of 25 cm⁻¹ from zero, the shares of the heat are 13, 33, 23, 8, 5, 5, 3, 2 and 4%, with 4% above 225. By branch, counted from the lowest at each wavevector, the first 6 carry 19, 26, 29, 2, 1 and 2%, and the other 30 together 21%.", "These are the 8 modes with the largest shares of the heat on this mesh of 729 wavevectors, each with its number of equivalent wavevectors, its frequency, speed and lifetime, and their joint share: branch 3 at q = (1/9, 0, 0), ×6, 32 cm⁻¹, 5.0 km/s, 32 ps, 10.2%; branch 2 at q = (1/9, 1/9, 0), ×12, 25 cm⁻¹, 2.7 km/s, 43 ps, 6.8%; branch 3 at q = (1/9, 1/9, 0), ×12, 44 cm⁻¹, 4.8 km/s, 11 ps, 5.7%; branch 3 at q = (2/9, 1/9, 0), ×24, 69 cm⁻¹, 4.6 km/s, 5.1 ps, 3.7%; branch 2 at q = (2/9, 1/9, 0), ×24, 38 cm⁻¹, 2.6 km/s, 12 ps, 2.7%; branch 1 at q = (1/9, 0, 0), ×6, 16 cm⁻¹, 2.6 km/s, 26 ps, 2.3%; branch 2 at q = (1/9, 0, 0), ×6, 16 cm⁻¹, 2.6 km/s, 26 ps, 2.3%; branch 2 at q = (2/9, 1/9, 1/9), ×24, 41 cm⁻¹, 2.6 km/s, 10 ps, 2.2%. The modes nearest Γ also stand for the longer waves that the mesh misses, so their shares, and those of the lowest frequencies, depend on the mesh.", "It would be 16% higher without four-phonon scattering, the same with one isotope of each element, and the same by relaxation times, which treat every collision as resisting the flow. Tunnelling between modes gives 14% of it, or 0.39 W/(m K), which is left out of the shares of the heat above. Our own correction for the longest sound waves, which phono3py's mesh samples poorly, gives 11% of the conductivity. In grains of 100 nm, whose walls scatter every phonon, it is 2.20 W/(m K), or 79% as much. That includes 0.39 W/(m K) of tunnelling, which was calculated again with the walls' scattering added to the modes' widths. Of the heat in those grains, tunnelling aside, half is carried below 69 cm⁻¹ and nine tenths below 202, and the lowest three branches carry 67%. Tunnelling isn't calculated again for the mean values without four-phonon scattering and with one isotope of each element, but is held at 0.39 W/(m K).", "By the fitted force constants, the lowest optical mode at Γ is 109 cm⁻¹, with 53% of its kinetic energy on Ba and 42% on Sr; and the lowest mode of the waves that double the cell, at X, is 68 cm⁻¹, moving the atoms mostly across the wavevector, with 53% of its kinetic energy on Ba, 26% on Sr and 21% on F. A mode can be low because its atoms are heavy, so these shares needn't show which atom is held most loosely.", "At 600 K its phonons are strongly damped. Heat then also shifts their frequencies, which is left out, and can change the value by a third or more.", "A separate calculation of its harmonic spectrum, by frozen waves, found no imaginary mode at its own wavevectors."]}, "run_times": {"this_property": ["Drawing of randomly displaced supercells: 1 s on 4 vCPUs (AMD EPYC).", "r²SCAN single point, 32 runs: from 14 s (36 atoms, 6 k-points) to 29 s (60 atoms, 4 k-points) on 4 vCPUs (AMD EPYC), summing to 11 min.", "r²SCAN single point, 20 runs: from 6 s (60 atoms, 6 k-points) to 13 s (60 atoms, 9 k-points) on 16 vCPUs (AMD EPYC), summing to 3.3 min.", "r²SCAN DFPT permittivity and Born charges with their ground state (12 atoms, 54 k-points, further k-points of its own for the field's response): 18 s on 4 vCPUs (AMD EPYC).", "phono3py and FourPhonon, phonon Boltzmann transport with three-phonon scattering and randomly sampled four-phonon processes, after a fit of force constants to given forces (12 atoms, 729 three-phonon q-points): 77 s on 16 vCPUs (AMD EPYC).", "Together these used 1.9 vCPU-hours."]}}